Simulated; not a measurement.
{"material": "amorphous SiO₂/largely crystalline HfO₂ with an oxide layer of 75% Gd and 25% In", "family": "dipole layers between amorphous silica and largely crystalline hafnia", "design": {"dopant": "Gd", "codopant": "In", "share": 25}, "added_cations_1e14_per_cm2": {"Gd": 5.44, "In": 1.81}, "method": "Learned potentials made this structure. NEP89 quenched the two films, and PET-MAD relaxed them, and then, with every mass set to 25 u, melted the middle of the stack at 5000 K, held it at 3200 K for 4.5 ps, cooled it to 1400 K in 9 ps and then to 100 K, and relaxed it. r²SCAN in VASP at 420 eV (PAW, Γ point, dipole correction) then relaxed it for up to 12 steps, towards 0.12 eV/Å. Atoms tagged 0 stayed where the potentials put them, and those tagged 2 moved as one body. A threshold shift is the vacuum step of a blank, which is the same stack with a layer of HfO₂, less this stack's. The learned potential is poor for open 4f shells, so it melted Y in place of Gd, and only the DFT relaxation tells the two apart. There Gd is trivalent, with its 4f electrons held in the core, so their levels are left out of the gap. Our DFT code has no PAW file of Eu, Gd or Yb with 4f in the core, so VASP calculated these cells. The undoped ones are our DFT code's.", "check_against_measurements": "This method missed its check: for six elements, differences between mean shifts were 0.32 V off, where 0.25 was allowed and predicting no change gives 0.44. That supports a large change's direction, and not its size. The other quantities are unchecked. Measured with Gd alone, in other stacks: about −0.35 V from a cap of unknown dose, though +0.11 V without the gate's silicon overlayer (Caraveo-Frescas et al., Applied Physics Letters, 2012). No measured shift was compared for In.", "limits": "There is no silicon channel, gate metal or fixed charge, and the layer was put at the interface by hand. The potentials have no explicit long-range electrostatics. PET-MAD's energies favour large dipoles more than r²SCAN's do, so it probably exaggerates differences between layers. The slab's free faces can set its gap. The melt's height is fixed by an assumed volume for each oxide, which the added thickness mostly repeats.", "note": "This is one small glass. Its step scatters from glass to glass by 0.6 to 1.2 V, depending on the layer, so only the mean of many is a prediction. A state's shares are of its weight inside VASP's PAW spheres, and another division would give other shares.", "zero_of_the_shifts": "The blank only adds HfO₂ to HfO₂, which should shift nothing, yet its vacuum step lies 0.26 ± 0.05 V from that of the stack with no layer, for an unknown cause. So the zero of these shifts is unsure by about that much, and those from the blank were mostly more negative than the measured ones.", "threshold_shift_of_all_cells_V": {"mean": -0.324, "standard_error": 0.075, "cells": 127, "mean_from_the_stack_with_no_layer": -0.064}, "r2SCAN": {"vacuum_step_hafnia_less_silica_eV": -2.04, "slab_gap_eV": 3.284, "highest_filled_state_shares": {"O": 0.96, "Si": 0.01, "Hf": 0.0, "Gd": 0.03, "In": 0.0}, "lowest_empty_state_shares": {"O": 0.33, "Si": 0.01, "Hf": 0.22, "Gd": 0.07, "In": 0.38}, "threshold_shift_V": 0.422, "largest_force_left_eV_per_angstrom": 0.387, "dopants": {"Gd": {"effective_coordination_number": 5.28, "oxygen_bond_angstrom": 2.3, "share_of_its_oxygens_on_Si": 0.54, "share_of_its_oxygens_on_Hf": 0.42}, "In": {"effective_coordination_number": 5.14, "oxygen_bond_angstrom": 2.197, "share_of_its_oxygens_on_Si": 0.3, "share_of_its_oxygens_on_Hf": 0.7}}, "Si_O_Si_bridges": 41, "oxygens_on_one_Si": 14, "O_O_bonds": 0}, "structure_from_the_learned_potentials": {"cell_angstrom": [10.5, 10.5, 30.0], "elements": "O O O O O O Si Si O Si Si O Si Si O O O Si O O O O O Si O Si O O O O O O Si O O Si Si Si O Si O O O O Si O O O Si O O Si Si Si O Si O O O Si O Si O O O Si O O O Si O O O Hf O Hf O O Hf O O O O O Hf Hf O O O O O O Hf O Hf O O O O Hf O O O O O O Hf Hf Hf Hf O O Hf O O O Hf Hf O O O Hf O O O Hf Hf Hf O Hf O O O Hf Hf O O Hf O O O O O Hf Gd O In O O O O In Gd O O Gd O Gd O O Gd O O Gd", "tags": "01001011010111000000111110000110010111011001010100001110001000111111111121122112221212221211211211112221111212112222212221212222212112111211211111111111111111111111", "positions_angstrom": [[6.141, 8.973, 7.753], [1.428, 3.663, 13.594], [9.391, 1.949, 9.512], [10.166, 5.298, 6.706], [0.681, 7.659, 10.306], [6.963, 2.756, 8.865], [8.351, 3.214, 9.655], [1.007, 9.425, 14.238], [1.742, 6.793, 5.934], [4.116, 8.644, 10.923], [8.683, 5.002, 7.313], [9.153, 0.401, 11.555], [8.073, 3.415, 12.863], [0.11, 1.466, 17.656], [5.403, 3.307, 6.907], [3.148, 7.397, 8.111], [1.824, 9.548, 8.436], [3.17, 6.574, 6.707], [3.683, 3.306, 8.885], [4.172, 9.455, 9.502], [6.455, 0.783, 12.603], [8.983, 2.192, 13.416], [9.034, 7.032, 12.177], [3.997, 3.493, 10.55], [4.674, 7.176, 10.619], [0.199, 6.823, 6.457], [8.494, 9.266, 7.029], [4.538, 7.1, 5.978], [6.724, 8.22, 5.457], [6.416, 3.203, 13.137], [3.606, 5.188, 13.581], [7.877, 6.436, 7.091], [0.592, 8.653, 9.023], [2.647, 3.978, 11.29], [10.077, 9.801, 9.506], [9.054, 0.416, 9.966], [1.324, 7.539, 11.771], [6.204, 9.687, 12.806], [7.638, 0.006, 9.267], [7.503, 7.245, 11.851], [1.518, 0.739, 18.282], [3.407, 5.007, 6.958], [8.854, 4.558, 8.886], [1.354, 6.017, 12.352], [5.357, 8.448, 6.396], [6.441, 6.669, 12.932], [4.016, 9.436, 6.738], [4.231, 1.874, 13.816], [8.147, 7.855, 6.247], [7.968, 3.675, 6.627], [6.979, 1.038, 6.919], [7.304, 10.127, 7.74], [5.355, 1.959, 12.691], [5.609, 5.934, 10.258], [8.563, 10.085, 13.968], [4.506, 4.257, 7.874], [0.11, 7.644, 7.859], [5.345, 5.358, 8.787], [7.185, 8.847, 11.828], [3.329, 9.028, 8.186], [9.567, 7.525, 5.479], [6.842, 2.643, 7.255], [8.169, 3.517, 11.236], [0.474, 0.375, 13.565], [2.674, 8.363, 11.571], [9.357, 0.646, 13.114], [5.116, 4.614, 11.067], [2.52, 9.761, 14.69], [7.12, 6.447, 10.452], [2.308, 4.698, 12.745], [0.687, 8.29, 13.097], [4.636, 2.162, 11.227], [10.2, 3.56, 24.541], [1.411, 6.849, 20.453], [1.42, 5.714, 18.7], [10.198, 10.251, 23.016], [4.948, 9.132, 22.728], [6.663, 5.44, 20.928], [5.438, 7.105, 20.436], [4.947, 6.41, 22.529], [4.949, 3.881, 22.719], [6.696, 3.561, 24.538], [7.781, 3.171, 19.461], [8.448, 9.136, 22.723], [3.179, 9.078, 18.998], [6.698, 4.999, 23.009], [10.2, 6.367, 24.481], [10.196, 1.117, 24.492], [7.424, 7.831, 20.113], [1.447, 9.131, 22.724], [10.309, 5.128, 20.849], [2.576, 2.502, 19.709], [1.447, 7.658, 24.112], [2.925, 10.278, 20.701], [3.48, 1.905, 17.967], [8.449, 3.886, 22.727], [10.128, 1.029, 16.228], [9.557, 0.885, 18.802], [3.354, 7.445, 20.237], [6.987, 6.835, 17.065], [4.956, 1.16, 22.532], [8.448, 6.413, 22.526], [3.195, 8.807, 24.543], [9.94, 7.567, 20.626], [7.112, 1.127, 17.164], [7.506, 0.047, 20.109], [6.108, 10.398, 18.546], [1.448, 2.412, 24.117], [8.488, 6.072, 20.361], [4.947, 7.66, 24.115], [5.417, 6.319, 18.629], [4.65, 3.637, 17.525], [10.2, 4.997, 23.009], [3.198, 6.364, 24.485], [1.452, 6.408, 22.527], [10.196, 8.808, 24.54], [3.198, 10.245, 23.014], [9.068, 9.122, 19.726], [6.697, 6.367, 24.484], [6.698, 8.809, 24.541], [8.449, 1.165, 22.532], [1.348, 0.911, 20.388], [1.45, 3.879, 22.723], [0.133, 8.808, 15.467], [3.199, 3.558, 24.54], [3.199, 4.997, 23.01], [8.447, 7.663, 24.111], [4.95, 2.413, 24.114], [3.2, 1.116, 24.484], [8.694, 1.757, 20.437], [1.444, 1.158, 22.534], [6.49, 8.842, 17.186], [2.66, 5.038, 20.847], [6.698, 10.251, 23.016], [6.582, 2.955, 17.856], [5.139, 9.017, 19.666], [8.534, 6.019, 18.368], [8.448, 2.413, 24.118], [4.115, 10.386, 17.567], [10.176, 10.368, 20.961], [6.702, 1.118, 24.492], [0.043, 2.521, 20.696], [5.969, 9.347, 14.374], [1.256, 4.004, 19.865], [5.678, 5.198, 14.07], [2.94, 7.841, 17.238], [0.647, 7.702, 17.214], [9.315, 8.708, 17.848], [0.261, 5.949, 16.105], [5.226, 6.508, 15.969], [7.415, 4.412, 16.684], [9.502, 4.647, 17.055], [8.444, 9.8, 16.021], [8.384, 4.702, 13.76], [1.218, 8.531, 19.172], [3.736, 5.711, 17.45], [4.748, 9.51, 12.093], [9.639, 6.512, 14.1], [2.514, 2.411, 16.404], [0.177, 3.132, 17.98], [2.169, 1.841, 14.407], [5.33, 1.68, 18.99], [8.156, 7.265, 15.597], [4.385, 8.913, 15.686]]}, "structure_after_r2SCAN": {"cell_angstrom": [10.5, 10.5, 30.0], "elements": "O O O O O O Si Si O Si Si O Si Si O O O Si O O O O O Si O Si O O O O O O Si O O Si Si Si O Si O O O O Si O O O Si O O Si Si Si O Si O O O Si O Si O O O Si O O O Si O O O Hf O Hf O O Hf O O O O O Hf Hf O O O O O O Hf O Hf O O O O Hf O O O O O O Hf Hf Hf Hf O O Hf O O O Hf Hf O O O Hf O O O Hf Hf Hf O Hf O O O Hf Hf O O Hf O O O O O Hf Gd O In O O O O In Gd O O Gd O Gd O O Gd O O Gd", "tags": "01001011010111000000111110000110010111011001010100001110001000111111111121122112221212221211211211112221111212112222212221212222212112111211211111111111111111111111", "positions_angstrom": [[6.141, 8.973, 7.753], [1.281, 3.733, 13.581], [9.391, 1.949, 9.512], [10.166, 5.298, 6.706], [0.79, 7.642, 10.269], [6.963, 2.756, 8.865], [8.349, 3.218, 9.66], [0.7, 9.227, 14.231], [1.742, 6.793, 5.934], [4.1, 8.688, 10.954], [8.683, 5.002, 7.313], [9.079, 0.38, 11.515], [7.972, 3.284, 12.861], [-0.685, 1.249, 17.347], [5.403, 3.307, 6.907], [3.148, 7.397, 8.111], [1.824, 9.548, 8.436], [3.17, 6.574, 6.707], [3.683, 3.306, 8.885], [4.172, 9.455, 9.502], [6.464, 0.721, 12.57], [8.819, 2.035, 13.43], [9.139, 6.842, 11.824], [4.014, 3.421, 10.551], [4.536, 7.151, 10.694], [0.199, 6.823, 6.457], [8.494, 9.266, 7.029], [4.538, 7.1, 5.978], [6.724, 8.22, 5.457], [6.321, 3.133, 13.09], [3.554, 4.992, 13.932], [7.877, 6.436, 7.091], [0.592, 8.653, 9.023], [2.724, 3.721, 11.486], [10.077, 9.801, 9.506], [9.049, 0.415, 9.936], [1.41, 7.539, 11.743], [6.383, 9.599, 12.817], [7.638, 0.006, 9.267], [7.604, 7.169, 11.602], [0.707, 0.512, 17.933], [3.407, 5.007, 6.958], [8.854, 4.558, 8.886], [1.795, 6.051, 12.199], [5.357, 8.448, 6.396], [6.824, 6.544, 12.898], [4.016, 9.436, 6.738], [4.122, 1.688, 13.665], [8.147, 7.855, 6.247], [7.968, 3.675, 6.627], [6.979, 1.038, 6.919], [7.304, 10.127, 7.74], [5.32, 1.855, 12.625], [5.49, 5.945, 10.25], [8.212, 9.83, 13.727], [4.506, 4.257, 7.874], [0.11, 7.644, 7.859], [5.345, 5.358, 8.787], [7.213, 8.743, 11.681], [3.329, 9.028, 8.186], [9.567, 7.525, 5.479], [6.842, 2.643, 7.255], [8.155, 3.502, 11.257], [0.177, 0.169, 13.574], [2.627, 8.591, 11.618], [9.121, 0.492, 13.085], [5.032, 4.627, 11.081], [2.196, 9.613, 14.643], [7.009, 6.45, 10.285], [2.361, 4.647, 12.83], [0.572, 8.092, 13.057], [4.739, 2.082, 11.109], [9.357, 3.203, 24.199], [0.627, 6.532, 20.168], [0.458, 5.5, 18.446], [9.355, 9.894, 22.674], [4.106, 8.775, 22.386], [5.841, 5.095, 20.6], [4.587, 6.677, 20.028], [4.105, 6.053, 22.187], [4.106, 3.524, 22.377], [5.853, 3.204, 24.196], [7.03, 2.87, 19.242], [7.605, 8.779, 22.381], [2.444, 8.706, 18.686], [5.855, 4.642, 22.667], [9.358, 6.01, 24.139], [9.353, 0.76, 24.151], [6.646, 7.36, 19.475], [0.604, 8.774, 22.382], [9.468, 4.732, 20.565], [1.73, 2.217, 19.398], [0.604, 7.301, 23.771], [2.138, 9.961, 20.381], [2.743, 1.658, 17.73], [7.606, 3.528, 22.385], [9.285, 0.87, 15.919], [8.736, 0.532, 18.428], [2.554, 7.131, 19.977], [6.434, 6.818, 17.192], [4.113, 0.802, 22.19], [7.605, 6.056, 22.184], [2.352, 8.45, 24.201], [9.108, 7.179, 20.282], [6.28, 0.901, 16.998], [6.743, -0.347, 19.882], [5.284, 10.206, 18.427], [0.605, 2.054, 23.776], [7.698, 5.618, 20.014], [4.105, 7.303, 23.774], [4.626, 5.95, 18.228], [3.911, 3.367, 17.252], [9.358, 4.64, 22.668], [2.356, 6.007, 24.143], [0.61, 6.051, 22.185], [9.354, 8.451, 24.198], [2.355, 9.888, 22.673], [8.295, 8.737, 19.403], [5.855, 6.01, 24.142], [5.856, 8.452, 24.2], [7.606, 0.808, 22.19], [0.561, 0.566, 20.03], [0.607, 3.521, 22.381], [-0.319, 8.591, 15.337], [2.357, 3.201, 24.198], [2.356, 4.64, 22.668], [7.604, 7.306, 23.769], [4.107, 2.056, 23.772], [2.358, 0.759, 24.142], [7.929, 1.396, 20.123], [0.601, 0.801, 22.193], [5.851, 8.771, 17.051], [1.777, 4.724, 20.511], [5.856, 9.894, 22.675], [5.815, 2.746, 17.635], [4.386, 8.641, 19.378], [7.808, 5.452, 18.056], [7.606, 2.056, 23.776], [3.382, 10.14, 17.418], [9.366, 10.031, 20.62], [5.86, 0.761, 24.15], [-0.75, 2.16, 20.323], [5.941, 9.257, 14.38], [0.382, 3.707, 19.463], [5.866, 5.188, 14.215], [2.308, 7.516, 16.975], [-0.016, 7.285, 17.028], [8.425, 8.217, 17.515], [-0.274, 5.656, 15.766], [4.829, 6.596, 15.759], [6.65, 3.876, 16.195], [8.711, 4.368, 16.34], [7.691, 9.79, 15.887], [8.322, 4.475, 13.91], [0.426, 8.306, 18.896], [3.157, 5.394, 16.49], [4.87, 9.396, 12.143], [9.131, 6.637, 13.972], [1.916, 2.09, 16.072], [-0.625, 2.898, 17.622], [1.969, 1.733, 14.019], [4.547, 1.493, 18.824], [7.482, 6.592, 15.554], [4.079, 8.758, 15.466]]}, "run_times": ["melt and quench of 2 cells with the learned potential PET-MAD, 64 runs (164 atoms): 2,525 to 8,018 s each on 4 vCPUs (AMD EPYC, Intel Xeon).", "r²SCAN relaxation in VASP, 128 runs (164 atoms): 1,011 to 12,956 s each on 16 vCPUs (AMD EPYC, Intel Xeon).", "HSE06 single point in VASP, 4 runs (164 atoms): 1,352 to 2,880 s each on 16 vCPUs (AMD EPYC)."]}